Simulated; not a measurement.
{"material": "amorphous SiO₂/largely crystalline HfO₂ with an oxide layer of 75% Y and 25% Ta", "family": "dipole layers between amorphous silica and largely crystalline hafnia", "design": {"dopant": "Y", "codopant": "Ta", "share": 25}, "added_cations_1e14_per_cm2": {"Ta": 1.81, "Y": 5.44}, "method": "Learned potentials made this structure. NEP89 quenched the two films, and PET-MAD relaxed them, and then, with every mass set to 25 u, melted the middle of the stack at 5000 K, held it at 3200 K for 4.5 ps, cooled it to 1400 K in 9 ps and then to 100 K, and relaxed it. r²SCAN at 500 eV (PAW, Γ point, dipole correction) then relaxed it for up to 12 steps, towards 0.12 eV/Å. Atoms tagged 0 stayed where the potentials put them, and those tagged 2 moved as one body. The undoped stacks' and crystalline oxides' values were calculated beforehand in the DFT code, with the same PAW files. A threshold shift is the vacuum step of a blank, which is the same stack with a layer of HfO₂, less this stack's.", "check_against_measurements": "This method missed its check: for six elements, differences between mean shifts were 0.32 V off, where 0.25 was allowed and predicting no change gives 0.44. That supports a large change's direction, and not its size. The other quantities are unchecked. Measured with Y alone, in other stacks: −0.14 V for 0.1 nm of its oxide, and −0.22 V for 0.7 nm (Zheng et al., IEEE Transactions on Electron Devices, 2022).", "limits": "There is no silicon channel, gate metal or fixed charge, and the layer was put at the interface by hand. The potentials have no explicit long-range electrostatics. PET-MAD's energies favour large dipoles more than r²SCAN's do, so it probably exaggerates differences between layers. The slab's free faces can set its gap. The melt's height is fixed by an assumed volume for each oxide, which the added thickness mostly repeats.", "note": "This is one small glass. Its step scatters from glass to glass by 0.6 to 1.2 V, depending on the layer, so only the mean of many is a prediction. A state's shares are as the DFT code divides it among the atoms, and another division would give other shares.", "zero_of_the_shifts": "The blank only adds HfO₂ to HfO₂, which should shift nothing, yet its vacuum step lies 0.26 ± 0.05 V from that of the stack with no layer, for an unknown cause. So the zero of these shifts is unsure by about that much, and those from the blank were mostly more negative than the measured ones. This layer's mean shift is negative from the blank and positive from the stack with no layer, so the calculation doesn't show which way it moves a threshold.", "threshold_shift_of_all_cells_V": {"mean": -0.205, "standard_error": 0.072, "cells": 128, "mean_from_the_stack_with_no_layer": 0.06}, "r2SCAN": {"vacuum_step_hafnia_less_silica_eV": -1.246, "slab_gap_eV": 4.349, "highest_filled_state_shares": {"O": 0.95, "Si": 0.03, "Hf": 0.01, "Ta": 0.0, "Y": 0.01}, "lowest_empty_state_shares": {"O": 0.4, "Si": 0.0, "Hf": 0.6, "Ta": 0.0, "Y": 0.0}, "threshold_shift_V": -0.444, "largest_force_left_eV_per_angstrom": 0.48, "dopants": {"Ta": {"effective_coordination_number": 4.6, "oxygen_bond_angstrom": 1.933, "share_of_its_oxygens_on_Si": 0.0, "share_of_its_oxygens_on_Hf": 0.73}, "Y": {"effective_coordination_number": 5.41, "oxygen_bond_angstrom": 2.27, "share_of_its_oxygens_on_Si": 0.56, "share_of_its_oxygens_on_Hf": 0.37}}, "Si_O_Si_bridges": 41, "oxygens_on_one_Si": 13, "O_O_bonds": 0}, "structure_from_the_learned_potentials": {"cell_angstrom": [10.5, 10.5, 29.0], "elements": "O O O O O O O O O Si O O Si Si O Si Si Si O O O O O O O Si O O O O O Si O O O O O O O O O O Si Si Si O Si O O O Si O O O Si Si O O Si Si Si O Si O Si Si O O Si O Si Si O Hf O O O O O O O Hf Hf O O O Hf Hf O Hf O O O Hf Hf O Hf O O O Hf O O O O O O Hf O O O O Hf O O Hf O Hf Hf O O O O Hf O Hf O O O O O Hf O Hf Hf O Hf Hf O Hf O Hf O O O O Ta Y Y O O O Y O O O O Y O Y O Ta O O O Y", "tags": "1001000100101011101011011101100011011110001100100000001011101111101100002221211212211121211222111111121212112122211111221221121112222212212221221111111111111111111111", "positions_angstrom": [[4.326, 1.032, 9.342], [7.977, 2.748, 6.765], [0.426, 9.484, 7.347], [2.55, 10.48, 12.983], [2.584, 2.646, 5.637], [4.185, 0.449, 6.098], [9.515, 9.741, 5.16], [1.664, 5.729, 9.79], [2.039, 4.202, 7.664], [7.746, 1.691, 7.96], [10.013, 9.926, 12.343], [6.371, 1.012, 7.503], [2.688, 0.77, 9.296], [0.568, 9.525, 5.721], [0.388, 7.675, 14.579], [5.323, 5.257, 9.64], [1.268, 6.189, 11.301], [9.56, 9.828, 8.135], [6.337, 2.683, 11.964], [1.297, 8.131, 5.223], [8.808, 6.304, 9.807], [2.913, 9.613, 9.41], [8.597, 4.931, 5.523], [7.984, 8.059, 11.317], [7.507, 1.991, 9.587], [4.85, 3.411, 12.2], [0.085, 3.268, 6.135], [5.938, 9.407, 16.363], [5.932, 6.603, 10.367], [8.351, 9.051, 7.379], [9.152, 0.88, 7.965], [5.559, 10.349, 6.756], [7.067, 5.907, 12.759], [0.159, 7.468, 11.163], [2.138, 6.81, 7.399], [1.887, 1.282, 10.596], [9.568, 9.117, 9.568], [8.858, 1.895, 11.95], [3.772, 2.212, 12.134], [9.245, 4.48, 8.107], [2.243, 1.184, 7.79], [7.773, 6.522, 7.474], [9.268, 7.755, 10.41], [5.853, 9.753, 12.256], [9.147, 3.828, 6.599], [1.614, 5.299, 5.34], [6.762, 7.046, 11.711], [8.038, 7.598, 5.138], [1.598, 0.23, 5.388], [6.657, 4.666, 8.734], [1.607, 3.85, 6.145], [4.051, 5.562, 8.657], [10.165, 6.702, 6.503], [6.602, 9.758, 5.617], [7.386, 1.802, 11.177], [1.216, 6.734, 6.064], [1.276, 2.266, 13.032], [4.224, 7.612, 18.038], [4.537, 9.883, 9.373], [2.69, 1.112, 6.22], [9.733, 7.588, 15.674], [6.006, 8.183, 12.695], [8.832, 0.35, 12.74], [5.284, 9.564, 10.752], [2.358, 1.408, 12.228], [8.066, 5.465, 8.655], [4.774, 4.297, 10.819], [7.302, 0.167, 11.797], [8.619, 6.443, 6.102], [5.19, 9.317, 7.988], [2.451, 5.576, 8.412], [8.099, 9.102, 5.767], [5.619, 3.965, 22.045], [4.149, 7.466, 23.432], [2.853, 2.218, 23.807], [4.545, 3.939, 17.982], [5.296, 9.215, 23.858], [7.029, 5.675, 20.23], [4.533, 2.016, 16.145], [8.148, 3.967, 21.855], [4.299, 2.19, 19.737], [6.735, 5.715, 22.336], [1.484, 2.218, 22.332], [1.765, 0.644, 18.265], [9.551, 5.852, 19.475], [7.326, 4.948, 15.442], [1.486, 9.217, 22.33], [0.589, 5.573, 18.093], [0.047, 2.215, 23.859], [3.198, 0.446, 19.74], [9.529, 9.046, 19.482], [2.854, 9.22, 23.805], [2.852, 5.721, 23.806], [4.149, 0.465, 23.435], [8.314, 3.968, 19.74], [1.741, 3.826, 18.206], [3.185, 3.936, 19.695], [7.028, 0.313, 18.254], [4.274, 5.744, 19.794], [4.464, 0.303, 18.089], [5.716, 9.195, 18.486], [2.899, 7.467, 21.848], [1.734, 9.24, 20.107], [5.294, 5.714, 23.858], [6.922, 7.438, 18.276], [8.103, 5.718, 23.812], [7.077, 2.26, 20.054], [5.544, 2.049, 17.911], [0.369, 3.968, 22.046], [7.038, 9.22, 20.217], [0.37, 7.468, 22.045], [0.047, 9.217, 23.858], [9.4, 7.467, 23.438], [9.657, 3.754, 17.973], [1.792, 2.242, 20.25], [5.67, 5.725, 18.315], [4.672, 4.17, 13.613], [0.665, 9.422, 18.16], [4.148, 3.964, 23.436], [8.149, 0.467, 21.853], [2.367, 9.138, 16.548], [8.105, 2.219, 23.813], [8.15, 7.466, 21.854], [0.474, 2.214, 18.671], [1.761, 5.668, 20.125], [6.736, 2.217, 22.338], [4.277, 9.157, 20.002], [9.668, 3.351, 15.189], [4.999, 5.959, 16.341], [2.898, 0.467, 21.849], [5.621, 0.467, 22.046], [9.401, 0.465, 23.436], [0.37, 0.467, 22.042], [1.484, 5.718, 22.332], [2.971, 7.468, 19.769], [5.295, 2.216, 23.862], [6.737, 9.216, 22.335], [8.388, 0.494, 19.719], [5.623, 7.466, 22.044], [9.399, 3.966, 23.439], [8.104, 9.219, 23.811], [8.3, 7.444, 19.776], [2.896, 3.967, 21.851], [0.046, 5.717, 23.86], [9.876, 6.245, 16.632], [7.305, 2.164, 16.553], [8.31, 3.742, 16.365], [6.365, 6.809, 14.679], [8.02, 10.219, 16.176], [8.196, 7.896, 15.203], [9.897, 8.922, 16.675], [1.5, 7.429, 18.246], [3.947, 4.116, 15.671], [5.312, 0.028, 13.503], [7.134, 4.282, 18.107], [2.284, 5.708, 16.328], [8.439, 0.515, 14.255], [10.125, 3.48, 13.084], [4.033, 7.929, 14.862], [4.203, 10.348, 15.333], [9.728, 0.662, 18.055], [3.161, 7.399, 16.384], [2.38, 6.979, 12.115], [0.474, 5.02, 12.03], [9.581, 2.249, 20.095], [1.263, 8.681, 12.89]]}, "structure_after_r2SCAN": {"cell_angstrom": [10.5, 10.5, 29.0], "elements": "O O O O O O O O O Si O O Si Si O Si Si Si O O O O O O O Si O O O O O Si O O O O O O O O O O Si Si Si O Si O O O Si O O O Si Si O O Si Si Si O Si O Si Si O O Si O Si Si O Hf O O O O O O O Hf Hf O O O Hf Hf O Hf O O O Hf Hf O Hf O O O Hf O O O O O O Hf O O O O Hf O O Hf O Hf Hf O O O O Hf O Hf O O O O O Hf O Hf Hf O Hf Hf O Hf O Hf O O O O Ta Y Y O O O Y O O O O Y O Y O Ta O O O Y", "tags": "1001000100101011101011011101100011011110001100100000001011101111101100002221211212211121211222111111121212112122211111221221121112222212212221221111111111111111111111", "positions_angstrom": [[4.367, 1.139, 9.207], [7.977, 2.748, 6.765], [0.426, 9.484, 7.347], [2.77, 10.553, 12.929], [2.584, 2.646, 5.637], [4.185, 0.449, 6.098], [9.515, 9.741, 5.16], [1.565, 5.64, 9.722], [2.039, 4.202, 7.664], [7.746, 1.691, 7.96], [10.34, 9.926, 12.104], [6.371, 1.012, 7.503], [2.744, 0.893, 9.307], [0.568, 9.525, 5.721], [0.359, 7.597, 14.316], [5.353, 5.289, 9.578], [1.216, 6.088, 11.231], [9.56, 9.828, 8.135], [6.682, 2.785, 11.969], [1.297, 8.131, 5.223], [8.799, 6.305, 9.808], [2.971, 9.745, 9.543], [8.597, 4.931, 5.523], [8.016, 8.054, 11.335], [7.527, 2.049, 9.548], [5.138, 3.399, 12.083], [0.085, 3.268, 6.135], [5.629, 8.991, 15.787], [5.922, 6.704, 10.192], [8.351, 9.051, 7.379], [9.152, 0.88, 7.965], [5.559, 10.349, 6.756], [6.833, 5.881, 12.574], [0.195, 7.417, 11.13], [2.138, 6.81, 7.399], [2.059, 1.504, 10.659], [9.565, 9.1, 9.56], [9.162, 1.827, 11.675], [4.241, 2.047, 11.953], [9.245, 4.48, 8.107], [2.243, 1.184, 7.79], [7.773, 6.522, 7.474], [9.293, 7.743, 10.412], [6.033, 9.829, 12.184], [9.147, 3.828, 6.599], [1.614, 5.299, 5.34], [6.711, 7.079, 11.575], [8.038, 7.598, 5.138], [1.598, 0.23, 5.388], [6.657, 4.666, 8.734], [1.607, 3.85, 6.145], [4.051, 5.562, 8.657], [10.165, 6.702, 6.503], [6.602, 9.758, 5.617], [7.606, 1.827, 11.12], [1.216, 6.734, 6.064], [1.979, 2.546, 13.212], [3.808, 7.543, 17.426], [4.593, 10.003, 9.347], [2.69, 1.112, 6.22], [9.487, 7.512, 15.166], [5.896, 8.229, 12.484], [9.12, 0.294, 12.494], [5.434, 9.824, 10.687], [2.75, 1.51, 12.221], [8.066, 5.465, 8.655], [4.921, 4.26, 10.728], [7.523, 0.177, 11.686], [8.619, 6.443, 6.102], [5.19, 9.317, 7.988], [2.451, 5.576, 8.412], [8.099, 9.102, 5.767], [5.336, 3.801, 21.416], [3.867, 7.301, 22.804], [2.571, 2.054, 23.179], [4.124, 3.82, 17.32], [5.013, 9.051, 23.229], [6.724, 5.501, 19.607], [4.248, 1.916, 15.607], [7.866, 3.802, 21.226], [4.009, 2.068, 19.087], [6.453, 5.551, 21.707], [1.202, 2.054, 21.704], [1.491, 0.584, 17.676], [9.222, 5.668, 18.876], [6.863, 5.052, 15.365], [1.204, 9.053, 21.702], [0.262, 5.428, 17.468], [-0.236, 2.051, 23.23], [2.935, 0.312, 19.108], [9.215, 8.873, 18.91], [2.572, 9.056, 23.176], [2.57, 5.557, 23.178], [3.866, 0.301, 22.806], [7.972, 3.787, 19.162], [1.376, 3.666, 17.59], [2.852, 3.806, 19.058], [6.759, 0.116, 17.584], [3.976, 5.614, 19.13], [4.217, 0.146, 17.446], [5.414, 9.005, 17.89], [2.617, 7.303, 21.219], [1.442, 9.103, 19.465], [5.011, 5.55, 23.229], [6.582, 7.218, 17.654], [7.821, 5.554, 23.183], [6.766, 2.026, 19.473], [5.28, 1.993, 17.33], [0.086, 3.803, 21.417], [6.73, 9.045, 19.585], [0.088, 7.303, 21.416], [-0.235, 9.053, 23.229], [9.117, 7.302, 22.809], [9.26, 3.596, 17.381], [1.512, 2.117, 19.645], [5.314, 5.535, 17.624], [4.741, 4.151, 13.417], [0.391, 9.343, 17.552], [3.865, 3.8, 22.807], [7.867, 0.302, 21.225], [1.986, 9.106, 16.129], [7.823, 2.054, 23.184], [7.868, 7.301, 21.225], [0.153, 2.077, 18.114], [1.463, 5.518, 19.488], [6.454, 2.053, 21.709], [3.982, 9.022, 19.414], [9.308, 3.47, 14.624], [4.383, 5.939, 15.751], [2.616, 0.303, 21.22], [5.338, 0.303, 21.417], [9.119, 0.301, 22.808], [0.088, 0.302, 21.413], [1.202, 5.554, 21.703], [2.659, 7.339, 19.144], [5.013, 2.052, 23.234], [6.454, 9.052, 21.706], [8.095, 0.292, 19.091], [5.34, 7.302, 21.416], [9.116, 3.802, 22.811], [7.822, 9.055, 23.182], [7.994, 7.268, 19.146], [2.614, 3.803, 21.222], [-0.236, 5.553, 23.232], [9.505, 6.149, 16.086], [7.015, 2.016, 15.877], [7.939, 3.644, 15.85], [6.026, 6.842, 14.419], [7.641, 10.074, 15.51], [8.035, 7.86, 14.509], [9.51, 8.814, 16.185], [1.171, 7.272, 17.608], [3.425, 3.917, 15.083], [5.698, 0.04, 13.543], [6.63, 3.873, 17.632], [1.794, 5.519, 15.778], [8.834, 0.557, 14.012], [10.478, 3.238, 12.896], [3.356, 8.004, 14.29], [3.929, 10.252, 15.006], [9.463, 0.517, 17.506], [2.626, 7.254, 15.83], [2.416, 6.757, 12.01], [0.364, 4.923, 11.893], [9.266, 2.102, 19.527], [1.534, 8.584, 12.772]]}, "run_times": ["melt and quench of 2 cells with the learned potential PET-MAD, 64 runs (166 atoms): 3,038 to 5,411 s each on 4 vCPUs (AMD EPYC).", "r²SCAN relaxation, 128 runs (166 atoms): 117 to 782 s each on 16 vCPUs (AMD EPYC, Intel Xeon).", "HSE06 single point, 4 runs (166 atoms): 373 to 841 s each on 16 vCPUs (AMD EPYC, Intel Xeon)."]}